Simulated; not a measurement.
{"formula": "V5Ge2As", "space_group": "I4/mcm", "property": "magnetic ground state among collinear orders", "method": {"name": "r²SCAN", "program": "dft", "known_error": "On metals of V to Ni other than oxides and halides in our tests, it told rightly whether a magnet has a net moment or is an antiferromagnet in 82 of 96, made strong magnets' net moments 14% too large on average, and gave moments to 13 of 22 that have no magnetic order. Its competing phases and elements may have used any of our builds. Put on one zero, their energies agreed within 0.13 meV per atom in nine of ten, but about one magnetic run in fifty ended in another state."}, "structure": {"cell": {"a": 6.264, "c": 11.202}, "sites": [["V", "4c", 0, 0, 0], ["V", "16l", 0.1608, 0.6608, 0.1563], ["Ge", "8h", 0.361, 0.861, 0], ["As", "4a", 0, 0, 0.25]], "relaxed_in": "r²SCAN", "starting_structure": "a calculated one from the Alexandria database"}, "values": {"magnetic_order": "none", "kind_of_order_is_decided_in_this_method": true, "net_moment_μB_per_formula_unit": 0.0}, "ground_state": {"method": "r²SCAN", "program": "dft", "energy_above_hull_meV_per_atom": 91}, "notes_on_the_results": {"notes": ["No lower state came from starting with parallel or opposed spins."]}}